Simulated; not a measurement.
{"material": "amorphous SiO₂/largely crystalline HfO₂ with an oxide layer of 50% In and 50% Zr", "family": "dipole layers between amorphous silica and largely crystalline hafnia", "design": {"dopant": "Zr", "codopant": "In", "share": 50}, "added_cations_1e14_per_cm2": {"In": 3.63, "Zr": 3.63}, "method": "Learned potentials made this structure. NEP89 quenched the two films, and PET-MAD relaxed them, and then, with every mass set to 25 u, melted the middle of the stack at 5000 K, held it at 3200 K for 4.5 ps, cooled it to 1400 K in 9 ps and then to 100 K, and relaxed it. r²SCAN at 500 eV (PAW, Γ point, dipole correction) then relaxed it for up to 12 steps, towards 0.12 eV/Å. Atoms tagged 0 stayed where the potentials put them, and those tagged 2 moved as one body. The undoped stacks' and crystalline oxides' values were calculated beforehand in the DFT code, with the same PAW files. A threshold shift is the vacuum step of a blank, which is the same stack with a layer of HfO₂, less this stack's.", "check_against_measurements": "This method missed its check: for six elements, differences between mean shifts were 0.32 V off, where 0.25 was allowed and predicting no change gives 0.44. That supports a large change's direction, and not its size. The other quantities are unchecked. No measured shift was compared for In. No measured shift was compared for Zr.", "limits": "There is no silicon channel, gate metal or fixed charge, and the layer was put at the interface by hand. The potentials have no explicit long-range electrostatics. PET-MAD's energies favour large dipoles more than r²SCAN's do, so it probably exaggerates differences between layers. The slab's free faces can set its gap. The melt's height is fixed by an assumed volume for each oxide, which the added thickness mostly repeats.", "note": "This is one small glass. Its step scatters from glass to glass by 0.6 to 1.2 V, depending on the layer, so only the mean of many is a prediction. A state's shares are as the DFT code divides it among the atoms, and another division would give other shares.", "zero_of_the_shifts": "The blank only adds HfO₂ to HfO₂, which should shift nothing, yet its vacuum step lies 0.26 ± 0.05 V from that of the stack with no layer, for an unknown cause. So the zero of these shifts is unsure by about that much, and those from the blank were mostly more negative than the measured ones. This layer's mean shift is negative from the blank and positive from the stack with no layer, so the calculation doesn't show which way it moves a threshold.", "threshold_shift_of_all_cells_V": {"mean": -0.121, "standard_error": 0.066, "cells": 128, "mean_from_the_stack_with_no_layer": 0.144}, "r2SCAN": {"vacuum_step_hafnia_less_silica_eV": -1.173, "slab_gap_eV": 3.436, "highest_filled_state_shares": {"O": 0.95, "Si": 0.01, "Hf": 0.01, "Zr": 0.02, "In": 0.01}, "lowest_empty_state_shares": {"O": 0.55, "Si": 0.05, "Hf": 0.05, "Zr": 0.04, "In": 0.31}, "threshold_shift_V": 0.406, "largest_force_left_eV_per_angstrom": 0.091, "dopants": {"In": {"effective_coordination_number": 4.48, "oxygen_bond_angstrom": 2.125, "share_of_its_oxygens_on_Si": 0.47, "share_of_its_oxygens_on_Hf": 0.41}, "Zr": {"effective_coordination_number": 5.31, "oxygen_bond_angstrom": 2.093, "share_of_its_oxygens_on_Si": 0.21, "share_of_its_oxygens_on_Hf": 0.58}}, "Si_O_Si_bridges": 43, "oxygens_on_one_Si": 10, "O_O_bonds": 0}, "structure_from_the_learned_potentials": {"cell_angstrom": [10.5, 10.5, 29.0], "elements": "O Si Si O O Si Si O O Si O O O O O O Si Si O O O O O Si O O O O O Si O O Si Si Si O O O O O Si O Si O O Si O Si O O O O O O Si Si Si O Si O Si O O O O O Si Si Si O O O O O Hf O O O O O Hf O Hf O Hf O O O O Hf O O O O O Hf O Hf Hf O Hf O O Hf Hf O O O O Hf O O Hf O O Hf Hf O Hf Hf O Hf Hf O O O Hf O O O O Hf O Hf O O Hf Hf O O O O O O Zr O In O In O Zr O O O In O O Zr Zr O In O O O O O", "tags": "1000100101101101111100110000111110100111001011001001100111001011001001112222122121212212112222211222212112121122122112121111112121122112221111111111111111111111111111", "positions_angstrom": [[0.406, 4.488, 9.682], [0.858, 0.258, 6.494], [0.683, 7.931, 6.146], [0.767, 7.976, 7.776], [5.906, 0.202, 14.651], [5.648, 7.048, 6.401], [1.409, 3.101, 6.559], [6.238, 5.374, 11.702], [6.904, 7.275, 5.348], [1.229, 1.435, 11.94], [10.231, 0.957, 11.468], [8.52, 2.298, 8.022], [7.583, 2.077, 13.623], [5.911, 0.359, 12.04], [2.857, 6.079, 7.866], [2.197, 0.12, 11.97], [2.225, 6.342, 12.141], [6.136, 1.264, 13.42], [0.138, 8.965, 11.973], [1.967, 8.918, 10.045], [10.346, 3.455, 6.301], [1.143, 9.414, 5.612], [1.275, 2.129, 13.387], [9.702, 9.96, 11.101], [4.306, 6.373, 5.745], [8.108, 4.556, 6.8], [7.948, 8.412, 7.433], [8.141, 2.042, 5.548], [8.135, 9.832, 11.361], [7.811, 2.734, 9.416], [9.426, 5.906, 11.424], [1.987, 6.346, 10.526], [5.002, 6.39, 11.761], [8.178, 8.204, 5.812], [6.822, 0.017, 10.724], [1.36, 10.481, 8.017], [1.685, 6.778, 5.618], [1.733, 2.444, 10.795], [6.336, 9.582, 9.461], [2.93, 9.742, 14.514], [8.206, 0.493, 6.102], [6.148, 6.028, 7.549], [9.447, 4.958, 10.145], [6.993, 0.261, 7.197], [2.425, 7.929, 12.504], [1.734, 9.108, 11.654], [1.627, 2.932, 8.146], [8.802, 3.104, 6.625], [9.967, 9.557, 9.546], [5.395, 8.51, 7.13], [6.852, 3.969, 9.051], [8.718, 3.509, 10.563], [4.515, 6.568, 10.156], [9.749, 0.4, 6.616], [2.838, 5.842, 6.272], [1.717, 3.521, 9.62], [9.867, 5.77, 12.975], [9.38, 7.095, 13.699], [6.639, 9.308, 7.865], [1.596, 1.596, 5.926], [9.301, 7.99, 15.058], [2.412, 4.269, 5.986], [5.331, 7.73, 12.602], [7.115, 1.492, 10.111], [9.667, 7.594, 5.623], [8.064, 9.692, 5.107], [3.183, 5.896, 9.481], [0.899, 9.18, 8.867], [7.376, 5.182, 8.117], [8.61, 5.777, 9.009], [3.056, 1.423, 19.216], [3.144, 4.287, 9.693], [4.6, 6.5, 22.081], [4.27, 8.249, 23.892], [3.122, 10.0, 23.466], [7.079, 4.75, 23.846], [0.812, 0.961, 16.17], [9.523, 8.253, 23.889], [7.122, 10.003, 21.887], [2.799, 3.872, 17.866], [0.458, 1.25, 22.36], [2.566, 4.459, 15.043], [5.715, 4.749, 22.368], [6.124, 6.309, 18.198], [3.125, 2.999, 23.464], [1.827, 4.755, 23.842], [3.499, 6.538, 18.473], [7.128, 6.494, 21.885], [8.18, 4.582, 16.964], [7.115, 10.166, 19.598], [4.598, 3.0, 22.073], [4.596, 10.002, 22.082], [9.849, 6.503, 22.076], [1.825, 1.25, 23.832], [9.522, 4.755, 23.893], [1.979, 9.994, 19.761], [0.989, 5.969, 17.881], [8.378, 6.5, 23.469], [5.713, 1.252, 22.371], [9.52, 1.246, 23.888], [8.376, 3.001, 23.474], [3.616, 8.902, 19.498], [1.872, 3.004, 21.88], [1.783, 3.067, 19.631], [4.553, 4.745, 18.694], [7.128, 3.0, 21.888], [5.615, 2.968, 18.248], [9.848, 3.004, 22.084], [0.711, 1.218, 20.204], [7.052, 2.899, 19.791], [9.842, 10.0, 22.071], [7.081, 8.25, 23.838], [6.696, 6.11, 16.264], [1.872, 9.997, 21.879], [1.877, 6.499, 21.88], [9.736, 4.931, 18.331], [7.355, 6.405, 19.808], [4.267, 1.254, 23.892], [4.363, 8.374, 17.712], [3.124, 6.499, 23.467], [10.476, 3.647, 15.731], [4.341, 1.336, 17.723], [1.885, 6.407, 19.782], [5.906, 4.746, 20.265], [0.58, 4.84, 20.179], [0.827, 9.951, 18.146], [0.463, 4.754, 22.365], [4.647, 5.222, 16.504], [1.829, 8.252, 23.837], [3.677, 2.091, 15.985], [1.0, 8.192, 20.254], [8.376, 9.999, 23.468], [7.078, 1.254, 23.847], [2.554, 5.712, 16.621], [6.481, 8.284, 20.099], [4.269, 4.746, 23.887], [0.462, 8.254, 22.361], [5.71, 8.251, 22.368], [0.131, 2.966, 18.367], [5.902, 1.19, 20.263], [9.017, 6.716, 18.92], [8.354, 4.423, 19.726], [5.852, 10.312, 17.87], [5.683, 7.997, 15.98], [1.597, 2.576, 15.269], [8.358, 7.086, 16.03], [7.393, 10.196, 16.241], [3.144, 4.675, 20.171], [4.58, 3.732, 14.962], [2.934, 7.687, 16.366], [8.577, 3.306, 15.435], [8.384, 1.438, 19.505], [1.003, 5.658, 12.95], [5.15, 2.575, 13.319], [4.732, 8.868, 14.197], [8.562, 9.394, 14.816], [3.668, 5.671, 12.49], [9.94, 0.956, 18.081], [1.718, 9.552, 16.013], [9.072, 4.455, 13.546], [7.133, 3.973, 12.744], [3.426, 10.074, 17.174], [8.469, 9.881, 18.099], [8.477, 1.602, 16.504], [6.625, 4.528, 14.841], [0.306, 8.202, 15.597]]}, "structure_after_r2SCAN": {"cell_angstrom": [10.5, 10.5, 29.0], "elements": "O Si Si O O Si Si O O Si O O O O O O Si Si O O O O O Si O O O O O Si O O Si Si Si O O O O O Si O Si O O Si O Si O O O O O O Si Si Si O Si O Si O O O O O Si Si Si O O O O O Hf O O O O O Hf O Hf O Hf O O O O Hf O O O O O Hf O Hf Hf O Hf O O Hf Hf O O O O Hf O O Hf O O Hf Hf O Hf Hf O Hf Hf O O O Hf O O O O Hf O Hf O O Hf Hf O O O O O O Zr O In O In O Zr O O O In O O Zr Zr O In O O O O O", "tags": "1000100101101101111100110000111110100111001011001001100111001011001001112222122121212212112222211222212112121122122112121111112121122112221111111111111111111111111111", "positions_angstrom": [[0.426, 4.552, 9.555], [0.858, 0.258, 6.494], [0.683, 7.931, 6.146], [0.767, 7.976, 7.776], [5.98, 0.237, 14.577], [5.648, 7.048, 6.401], [1.409, 3.101, 6.559], [6.339, 5.379, 11.624], [6.904, 7.275, 5.348], [1.202, 1.472, 11.942], [10.213, 0.965, 11.479], [8.52, 2.298, 8.022], [7.689, 2.014, 13.46], [5.916, 0.281, 11.989], [2.857, 6.079, 7.866], [2.216, 0.192, 11.874], [2.333, 6.388, 12.113], [6.223, 1.242, 13.308], [0.201, 8.989, 11.993], [1.984, 8.912, 10.023], [10.346, 3.455, 6.301], [1.143, 9.414, 5.612], [1.242, 2.102, 13.418], [9.727, 9.951, 11.126], [4.306, 6.373, 5.745], [8.108, 4.556, 6.8], [7.948, 8.412, 7.433], [8.141, 2.042, 5.548], [8.16, 9.795, 11.356], [7.825, 2.74, 9.413], [9.554, 5.946, 11.337], [2.059, 6.347, 10.51], [5.115, 6.404, 11.651], [8.178, 8.204, 5.812], [6.864, -0.015, 10.704], [1.36, 10.481, 8.017], [1.685, 6.778, 5.618], [1.645, 2.554, 10.835], [6.353, 9.574, 9.45], [3.038, 9.762, 14.342], [8.206, 0.493, 6.102], [6.148, 6.028, 7.549], [9.488, 5.001, 10.072], [6.993, 0.261, 7.197], [2.527, 7.98, 12.446], [1.789, 9.154, 11.629], [1.627, 2.932, 8.146], [8.802, 3.104, 6.625], [9.983, 9.551, 9.567], [5.395, 8.51, 7.13], [6.852, 3.969, 9.051], [8.751, 3.554, 10.53], [4.588, 6.537, 10.061], [9.749, 0.4, 6.616], [2.838, 5.842, 6.272], [1.717, 3.558, 9.601], [9.974, 5.744, 12.882], [9.355, 7.013, 13.591], [6.639, 9.308, 7.865], [1.596, 1.596, 5.926], [9.339, 7.986, 14.891], [2.412, 4.269, 5.986], [5.455, 7.792, 12.391], [7.182, 1.488, 10.146], [9.667, 7.594, 5.623], [8.064, 9.692, 5.107], [3.227, 5.878, 9.455], [0.899, 9.18, 8.867], [7.376, 5.182, 8.117], [8.598, 5.812, 8.982], [3.213, 1.275, 18.948], [3.171, 4.27, 9.675], [4.769, 6.307, 21.815], [4.439, 8.056, 23.626], [3.291, 9.807, 23.2], [7.248, 4.557, 23.579], [0.897, 0.866, 16.052], [9.692, 8.06, 23.623], [7.291, 9.81, 21.62], [2.85, 3.744, 17.583], [0.627, 1.057, 22.093], [2.666, 4.363, 14.807], [5.884, 4.556, 22.101], [6.217, 6.205, 17.949], [3.294, 2.806, 23.197], [1.996, 4.562, 23.576], [3.605, 6.375, 18.199], [7.297, 6.301, 21.618], [8.25, 4.544, 16.707], [7.276, 9.984, 19.36], [4.767, 2.807, 21.807], [4.765, 9.81, 21.815], [10.018, 6.31, 21.81], [1.994, 1.057, 23.566], [9.691, 4.562, 23.626], [2.173, 9.803, 19.51], [1.096, 5.872, 17.635], [8.547, 6.307, 23.203], [5.882, 1.059, 22.104], [9.689, 1.053, 23.621], [8.545, 2.808, 23.208], [3.801, 8.711, 19.269], [2.041, 2.811, 21.613], [1.94, 2.902, 19.38], [4.685, 4.589, 18.417], [7.297, 2.807, 21.622], [5.739, 2.808, 17.977], [10.017, 2.811, 21.818], [0.858, 1.008, 19.928], [7.187, 2.716, 19.53], [10.011, 9.807, 21.805], [7.25, 8.057, 23.572], [6.805, 6.037, 16.018], [2.041, 9.804, 21.612], [2.046, 6.306, 21.613], [9.895, 4.748, 18.014], [7.506, 6.211, 19.534], [4.436, 1.061, 23.625], [4.499, 8.187, 17.458], [3.293, 6.306, 23.201], [10.579, 3.704, 15.747], [4.509, 1.152, 17.468], [2.007, 6.24, 19.52], [6.052, 4.563, 19.986], [0.732, 4.664, 19.917], [1.005, 9.748, 17.92], [0.632, 4.561, 22.098], [4.75, 5.101, 16.266], [1.998, 8.059, 23.57], [3.786, 1.992, 15.788], [1.157, 8.018, 19.999], [8.545, 9.806, 23.202], [7.248, 1.061, 23.58], [2.638, 5.618, 16.376], [6.661, 8.098, 19.851], [4.438, 4.553, 23.62], [0.631, 8.06, 22.095], [5.88, 8.058, 22.101], [0.279, 2.791, 18.174], [6.039, 0.998, 19.991], [9.18, 6.521, 18.688], [8.491, 4.213, 19.384], [6.022, 10.136, 17.633], [5.724, 7.863, 15.705], [1.696, 2.545, 15.285], [8.404, 7.144, 15.921], [7.553, 10.194, 16.048], [3.305, 4.494, 19.896], [4.668, 3.652, 14.734], [3.011, 7.584, 16.117], [8.704, 3.245, 15.242], [8.532, 1.255, 19.328], [1.108, 5.727, 12.932], [5.262, 2.552, 13.101], [4.83, 8.887, 14.002], [8.621, 9.383, 14.558], [3.788, 5.732, 12.445], [10.126, 0.783, 17.942], [1.827, 9.46, 15.828], [9.244, 4.368, 13.383], [7.282, 3.921, 12.553], [3.573, 9.914, 16.97], [8.653, 9.748, 17.868], [8.61, 1.57, 16.341], [6.751, 4.464, 14.611], [0.364, 8.192, 15.363]]}, "run_times": ["melt and quench of 2 cells with the learned potential PET-MAD, 64 runs (166 atoms): 2,356 to 4,833 s each on 4 vCPUs (AMD EPYC, Intel Xeon).", "r²SCAN relaxation, 128 runs (166 atoms): 92 to 1,070 s each on 16 vCPUs (AMD EPYC, Intel Xeon).", "HSE06 single point, 4 runs (166 atoms): 469 to 972 s each on 16 vCPUs (AMD EPYC, Intel Xeon)."]}